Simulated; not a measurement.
{"formula": "Zr3Pt3ZnAl2", "space_group": "Amm2", "property": "electric field gradients and quadrupole couplings", "method": {"name": "r²SCAN", "program": "dft", "known_error": "These runs use's own PAW data, which differ from the ground state's."}, "notes": ["The gradients are for atoms at rest. Vzz is the tensor's principal value of largest size. A coupling is the size of eQVzz/h, for the isotope's tabulated quadrupole moment Q (Stone, IAEA, INDC(NDS)-0833, 2021). A site's number counts its element's sites in the structure's order.", "Spin–orbit coupling is left out, which can move the gradients at and beside Pt. In our tests it moved some heavy elements' by next to nothing, and Bi's in Bi₂Se₃ by over half.", "At Zr1, Zr2, Zn and Al, a coarser mesh of k-points may change the gradient by up to a quarter, or by 0.04 × 10²¹ V/m² where it is small."], "values": {"sites": {"Zr1": {"Vzz_1e21_V_per_m2": 3.61, "asymmetry": 0.21, "isotope": "91Zr", "quadrupole_coupling_size_MHz": 15.4, "highest_NQR_line_MHz": 4.57}, "Zr2": {"Vzz_1e21_V_per_m2": 3.93, "asymmetry": 0.34, "isotope": "91Zr", "quadrupole_coupling_size_MHz": 16.7, "highest_NQR_line_MHz": 4.91}, "Pt1": {"Vzz_1e21_V_per_m2": 20.7, "asymmetry": 0.09, "Vzz_axis": "along a"}, "Pt2": {"Vzz_1e21_V_per_m2": 39.9, "asymmetry": 0.09, "Vzz_axis": "along a"}, "Zn": {"Vzz_1e21_V_per_m2": 1.97, "asymmetry": 0.56, "isotope": "67Zn", "quadrupole_coupling_size_MHz": 5.8, "highest_NQR_line_MHz": 1.65}, "Al": {"Vzz_1e21_V_per_m2": 0.63, "asymmetry": 0.54, "isotope": "27Al", "quadrupole_coupling_size_MHz": 2.23, "highest_NQR_line_MHz": 0.636}}}, "structure": {"cell": {"a": 3.595, "b": 12.276, "c": 7.186}, "sites": [["Zr", "2a", 0, 0, 0], ["Zr", "4d", 0, 0.1973, 0.3873], ["Pt", "2a", 0, 0, 0.5968], ["Pt", "4e", 0.5, 0.1702, 0.0855], ["Zn", "2b", 0.5, 0, 0.3253], ["Al", "4e", 0.5, 0.1274, 0.721]], "relaxed_in": "r²SCAN", "starting_structure": "a calculated one from the Open Quantum Materials Database"}, "ground_state": {"method": "r²SCAN", "program": "dft", "energy_above_hull_meV_per_atom": 0, "magnetic_order": "none"}, "notes_on_the_results": {"notes": ["By Löwdin's projections in the DFT code, Pt1's d orbitals hold 9.01 electrons, and dxy + dx²−y² − (dxz + dyz)/2 − dz² is −0.06, with z along the axis of Vzz; Pt2's d orbitals hold 8.90 electrons, and dxy + dx²−y² − (dxz + dyz)/2 − dz² is −0.01, with z along the axis of Vzz. These counts move charge from anions to cations, so they compare only between sites with like neighbours, and to about 0.03 electron. A positive imbalance makes Vzz more positive, but uneven p orbitals, which aren't counted, often outweigh it.", "The gradient at Pt1 and Pt2 is what is left of large parts that cancel.", "We haven't compared a gradient at Pt1 and Pt2 with measurement, so the known error doesn't cover it."]}, "run_times": {"this_property": ["r²SCAN single point with electric field gradients (9 atoms, 2,496 k-points): 65 s on 4 vCPUs (AMD EPYC).", "r²SCAN single point with electric field gradients on a coarser k-mesh as a check (9 atoms, 1,176 k-points): 2.4 min on 4 vCPUs (Intel Xeon).", "r²SCAN single point (9 atoms, 540 k-points): 43 s on 4 vCPUs (AMD EPYC).", "Together these used 17 vCPU-minutes."]}}